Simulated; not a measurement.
{"title": "The residual resistivity of Al (fcc) with P on sites of Al, 2.9 for each 100 of all its sites", "composition, at.%": {"Al": 97.1, "P": 2.9}, "the perfect crystal": "Al (fcc), Fm-3m (225)", "series": ["The residual resistivity of Al (fcc) with P on sites of Al", "The residual resistivity of Al (fcc) with defects, about 3 for each 100 of all the crystal's sites", "The residual resistivity of metals with P on sites of the host, about 3 for each 100 of all the crystal's sites"], "method": "The Kubo–Greenwood formula, summed by our own script on the levels and velocities of plane-wave PAW DFT in VASP 6.6.1, in r²SCAN, PBEsol and LDA, all on structures that PBEsol relaxed at 400 eV on 2×2×2 k-points. Each method has one self-consistent run on each cell, on 8 other inequivalent k-points, at 400 eV, with a Gaussian smearing of 0.1 eV and the PBE PAW datasets Al and P. The runs have no spin, and no moments were tried. A periodic cell conducts perfectly by itself, so each one's conductivity, as a mean over directions, was summed with an added scattering rate η of 0.1 to 0.5 eV (a Lorentzian's half width), and fitted to 1/(ρ + aη) + cη. The result is the cells' mean ρ, and the extrapolation is our own. The atoms are at rest, so it leaves out phonons, as well as grain boundaries, surfaces, spin–orbit coupling and localisation beyond the cell.", "structures found by": "Three supercells of different shapes each had 208 Al sites. In each, 6 random Al atoms were replaced by P. Each cell was shaken and relaxed on the learned potential PET-MAD, and PBEsol then relaxed its atoms and its cell. The disorder is frozen in, and wasn't annealed. We didn't calculate whether the crystal would hold so much, or would hold it in this form, so a real film may instead have other defects, clusters or a second phase.", "our tests": "We compared about 680 of our results with about 3 defects for each 100 sites, in PBEsol, with the dilute limit by another method and program, which they needn't match exactly. In hosts with ample carriers, about 530 defects with no spin gave a median of 0.99 times that limit, with four fifths between 0.78 and 1.22 times, and all between 0.3 and 2.5. Another 70 weak scatterers, whose limit is under 5 µΩ·cm, gave 0.8 to 2.3 times, and 34 that were run with spin 0.2 to 1.9. In semimetals and other hosts with few carriers, 46 gave 0.1 to 3.3 times. That leaves out the cases that we call unresolved and ten whose guests lay in another place, and no larger amount was compared. The functionals share these errors, so their spread is no bound on them.", "lab check": "This method narrowly passed its lab check on crystals. r²SCAN (or PBEsol, for three with moments) was off by a factor of 1.32 on average, where our limit for passing is 1.35, against the measured residual resistivities of 21 crystals with 2 to 26% of vacancies or solutes. It gave 0.6 to 1.3 times the measured value, but 3.5 times for one nitride whose perfect crystal is unstable. It put in the right order all ten pairs that differ only in amount, and whose measured values differ by over 20%. None had interstitials or exchanged atoms, and none was of NiAl, TiN, Ru, Mo, Rh or Ir.", "results": {"r²SCAN": {"the residual resistivity, in µΩ·cm": 6.7, "the same from each cell alone, µΩ·cm": [7.5, 6.4, 6.1], "the same from η of 0.2 to 0.6 eV, µΩ·cm": 7.1, "the same for the perfect crystal, which should give zero, µΩ·cm": 0.0, "states at the Fermi level, per eV and atom": 0.37, "the perfect crystal's states there": 0.41}, "PBEsol": {"the residual resistivity, in µΩ·cm": 5.9, "the same from each cell alone, µΩ·cm": [6.5, 5.6, 5.4], "the same from η of 0.2 to 0.6 eV, µΩ·cm": 6.3, "the same for the perfect crystal, which should give zero, µΩ·cm": 0.1, "states at the Fermi level, per eV and atom": 0.4, "the perfect crystal's states there": 0.43}, "LDA": {"the residual resistivity, in µΩ·cm": 5.7, "the same from each cell alone, µΩ·cm": [6.3, 5.5, 5.3], "the same from η of 0.2 to 0.6 eV, µΩ·cm": 6.1, "the same for the perfect crystal, which should give zero, µΩ·cm": 0.1, "states at the Fermi level, per eV and atom": 0.4, "the perfect crystal's states there": 0.42}}, "the methods' range, as % of their mean": 16, "the resistivity over the number of defects for each 100 of all the sites, µΩ·cm": {"r²SCAN": 2.3, "PBEsol": 2.0, "LDA": 2.0}, "each element's rough share of the states at the Fermi level within the atoms' spheres, in r²SCAN, %": {"Al": 95, "P": 5}, "the relaxed cells, in PBEsol": {"density, g/cm³": 2.79, "the perfect crystal's density, g/cm³": 2.76, "swelling over the perfect crystal with as many sites, % by volume (unsure by 0.5 points or more)": -0.4, "the largest principal strain of any cell against the perfect crystal, at equal volumes, % (unsure by up to 2 points)": 1.5, "rms move of the atoms from their sites, Å": 0.06, "shortest and typical distance from an atom of the first element to the nearest of the second, Å": {"P–P": [3.17, 4.57], "P–Al": [2.48, 2.6], "Al–Al": [2.73, 2.81]}}, "the first cell": {"vectors, Å": [[3.997, -9.985, 10.027], [4.015, -8.054, -12.105], [14.018, 6.011, 0.008]], "atoms, Å": [["Al", 18.06, -4.05, -10.11], ["Al", 18.0, -6.02, -8.1], ["Al", 18.02, -8.03, -6.07], ["Al", 16.02, -12.05, -4.07], ["Al", 18.02, -10.03, -4.07], ["Al", 20.02, -8.02, -4.07], ["Al", 16.01, -14.06, -2.07], ["Al", 18.02, -12.05, -2.06], ["Al", 20.02, -10.03, -2.05], ["Al", 12.01, -6.07, -10.11], ["Al", 14.03, -4.08, -10.08], ["Al", 16.03, -2.07, -10.08], ["Al", 10.03, -10.04, -8.09], ["Al", 12.0, -8.05, -8.1], ["Al", 14.03, -6.04, -8.09], ["Al", 16.02, -4.06, -8.11], ["Al", 10.01, -12.04, -6.09], ["Al", 12.02, -10.04, -6.08], ["Al", 14.02, -8.04, -6.07], ["Al", 16.02, -6.02, -6.09], ["Al", 18.04, -4.02, -6.07], ["Al", 10.02, -14.06, -4.06], ["Al", 12.02, -12.05, -4.07], ["Al", 14.02, -10.04, -4.07], ["Al", 16.02, -8.02, -4.06], ["Al", 18.02, -6.01, -4.06], ["Al", 9.93, -15.97, -2.06], ["Al", 12.02, -14.04, -2.06], ["Al", 14.01, -12.04, -2.06], ["Al", 16.02, -10.03, -2.06], ["Al", 18.02, -8.01, -2.05], ["Al", 16.02, -12.05, -0.06], ["Al", 18.02, -10.03, -0.05], ["Al", 20.02, -8.01, -0.03], ["Al", 6.02, -8.08, -10.07], ["Al", 8.04, -6.06, -10.1], ["Al", 10.01, -4.06, -10.08], ["Al", 6.02, -10.04, -8.1], ["Al", 8.0, -8.06, -8.11], ["Al", 10.02, -6.06, -8.08], ["Al", 12.01, -4.05, -8.07], ["Al", 14.02, -2.04, -8.07], ["Al", 16.02, -0.03, -8.07], ["Al", 5.99, -12.04, -6.09], ["Al", 8.01, -10.04, -6.1], ["Al", 10.01, -8.04, -6.07], ["Al", 12.03, -6.04, -6.07], ["Al", 14.03, -4.02, -6.06], ["Al", 16.03, -2.03, -6.08], ["Al", 8.01, -12.03, -4.08], ["Al", 10.01, -10.04, -4.06], ["Al", 12.02, -8.03, -4.06], ["Al", 14.03, -6.02, -4.05], ["Al", 16.03, -4.0, -4.05], ["Al", 7.97, -14.01, -2.06], ["Al", 10.0, -12.04, -2.06], ["Al", 12.02, -10.04, -2.05], ["Al", 14.02, -8.03, -2.04], ["Al", 16.02, -6.0, -2.04], ["Al", 18.02, -3.98, -2.03], ["Al", 8.01, -16.05, -0.05], ["Al", 10.01, -14.04, -0.05], ["Al", 12.01, -12.04, -0.04], ["Al", 14.02, -10.03, -0.04], ["Al", 16.02, -8.02, -0.04], ["Al", 18.02, -6.0, -0.03], ["Al", 14.02, -12.03, 1.97], ["Al", 16.03, -10.01, 1.97], ["Al", 18.02, -8.0, 1.99], ["Al", 4.0, -8.04, -8.08], ["Al", 6.01, -6.04, -8.09], ["Al", 8.01, -4.06, -8.07], ["Al", 6.0, -8.03, -6.07], ["Al", 8.0, -6.05, -6.08], ["Al", 10.02, -4.05, -6.06], ["Al", 12.03, -2.03, -6.06], ["Al", 14.04, -0.03, -6.05], ["Al", 6.0, -10.02, -4.07], ["Al", 8.0, -8.03, -4.07], ["Al", 10.01, -6.03, -4.05], ["Al", 12.03, -4.02, -4.05], ["Al", 14.05, -1.99, -4.04], ["Al", 6.0, -12.01, -2.05], ["Al", 8.0, -10.02, -2.05], ["Al", 10.01, -8.03, -2.04], ["Al", 12.02, -6.02, -2.04], ["Al", 14.02, -4.01, -2.03], ["Al", 16.03, -1.98, -2.03], ["Al", 8.01, -12.02, -0.03], ["Al", 10.0, -10.03, -0.04], ["Al", 12.02, -8.02, -0.03], ["Al", 14.03, -6.01, -0.02], ["Al", 16.02, -3.98, -0.02], ["Al", 8.01, -14.02, 1.97], ["Al", 10.01, -12.02, 1.98], ["Al", 12.01, -10.02, 1.98], ["Al", 14.03, -8.01, 1.98], ["Al", 16.02, -5.99, 1.99], ["Al", 18.02, -3.98, 2.0], ["Al", 14.04, -10.01, 3.98], ["Al", 16.03, -8.0, 4.0], ["Al", 18.03, -5.99, 4.02], ["Al", 4.01, -6.02, -6.05], ["Al", 6.01, -4.04, -6.04], ["Al", 8.03, -2.03, -6.05], ["Al", 3.99, -7.99, -4.05], ["Al", 6.0, -6.0, -4.05], ["Al", 8.01, -4.02, -4.04], ["Al", 10.04, -2.02, -4.04], ["Al", 12.04, -0.02, -4.04], ["Al", 14.03, 1.98, -4.01], ["Al", 6.0, -8.0, -2.04], ["Al", 8.02, -6.02, -2.03], ["Al", 10.03, -4.02, -2.03], ["Al", 12.03, -2.0, -2.03], ["Al", 14.05, 0.03, -2.03], ["Al", 6.01, -10.0, -0.03], ["Al", 8.0, -8.01, -0.03], ["Al", 10.02, -6.01, -0.03], ["Al", 12.02, -4.0, -0.02], ["Al", 14.01, -1.98, -0.01], ["Al", 16.01, 0.02, -0.01], ["Al", 6.01, -12.0, 1.99], ["Al", 8.01, -10.01, 2.0], ["Al", 10.01, -8.02, 1.99], ["Al", 12.03, -6.01, 1.98], ["Al", 14.02, -3.99, 1.99], ["Al", 16.0, -1.96, 2.0], ["Al", 8.01, -12.01, 4.02], ["Al", 10.01, -10.02, 4.01], ["Al", 12.02, -8.01, 3.99], ["Al", 14.02, -6.0, 4.01], ["Al", 16.02, -3.98, 4.01], ["Al", 14.01, -8.01, 6.0], ["Al", 16.02, -6.0, 6.01], ["Al", 18.01, -3.98, 6.03], ["Al", 16.03, 1.98, -6.04], ["Al", 3.97, -4.0, -3.99], ["Al", 6.04, -2.03, -4.04], ["Al", 8.02, -0.01, -4.01], ["Al", 3.99, -5.98, -2.04], ["Al", 6.04, -4.01, -2.02], ["Al", 8.05, -2.0, -2.02], ["Al", 10.02, 0.0, -2.02], ["Al", 12.0, 2.0, -2.03], ["Al", 14.04, 4.01, -1.98], ["Al", 4.0, -7.99, -0.02], ["Al", 6.0, -5.99, -0.03], ["Al", 8.0, -3.98, -0.02], ["Al", 10.03, -1.99, -0.01], ["Al", 12.03, 0.01, -0.04], ["Al", 14.0, 2.03, 0.01], ["Al", 6.0, -7.99, 2.0], ["Al", 8.03, -6.02, 1.99], ["Al", 10.02, -4.0, 1.99], ["Al", 12.02, -1.97, 1.99], ["Al", 14.0, 0.05, 2.01], ["Al", 6.0, -10.0, 4.02], ["Al", 8.01, -8.02, 4.03], ["Al", 10.01, -6.01, 4.01], ["Al", 12.01, -3.99, 3.99], ["Al", 14.02, -1.98, 4.02], ["Al", 16.01, 0.04, 4.01], ["Al", 6.01, -12.02, 6.01], ["Al", 8.01, -10.04, 6.04], ["Al", 10.01, -8.02, 6.0], ["Al", 12.01, -5.99, 6.0], ["Al", 14.0, -3.99, 6.02], ["Al", 16.02, -1.98, 6.03], ["Al", 14.0, -5.99, 8.03], ["Al", 16.01, -3.99, 8.03], ["Al", 2.01, -3.97, -2.0], ["Al", 6.04, 0.01, -2.0], ["Al", 3.99, -4.0, -0.02], ["Al", 5.98, -1.97, -0.02], ["Al", 7.98, -0.02, -0.01], ["Al", 9.94, 1.98, -0.08], ["Al", 12.01, 4.0, 0.0], ["Al", 3.99, -5.98, 1.99], ["Al", 6.05, -4.03, 1.99], ["Al", 8.02, -1.99, 1.99], ["Al", 10.02, 0.02, 2.01], ["Al", 3.99, -7.98, 4.0], ["Al", 6.01, -5.99, 4.01], ["Al", 8.01, -4.0, 4.01], ["Al", 10.0, -1.99, 4.01], ["Al", 12.01, 0.04, 4.01], ["Al", 6.01, -8.01, 6.04], ["Al", 8.02, -6.01, 6.03], ["Al", 10.01, -4.0, 6.02], ["Al", 12.01, -1.97, 6.01], ["Al", 6.02, -10.03, 8.01], ["Al", 8.04, -8.03, 8.05], ["Al", 10.02, -6.02, 8.04], ["Al", 2.13, -1.95, 0.0], ["Al", 6.01, 1.96, 0.0], ["Al", 1.99, -3.98, 2.0], ["Al", 5.93, -0.05, 1.99], ["Al", 3.98, -3.97, 3.98], ["Al", 3.99, -5.99, 6.02], ["Al", 4.0, -8.01, 8.03], ["Al", 18.02, -2.05, -12.09], ["P", 16.07, -0.04, -4.21], ["P", 11.98, -7.89, 7.85], ["P", 4.39, -2.02, -2.01], ["P", 11.83, 1.98, 1.67], ["P", 3.63, 0.28, 0.02], ["P", 4.27, -2.23, 1.9]]}, "run_times": ["relaxations with the learned potential PET-MAD, and not DFT, 4 runs (208 atoms): 49 to 81 s each on 4 vCPUs (AMD EPYC).", "PBEsol relaxation, in VASP, 4 runs (208 atoms): 243 to 1,225 s each on 32 vCPUs (AMD EPYC).", "r²SCAN single point with optical matrix elements, in VASP, 6 runs (208 atoms): 614 to 2,984 s each on 32 vCPUs (AMD EPYC, Intel Xeon).", "PBEsol single point with optical matrix elements, in VASP, 6 runs (208 atoms): 307 to 1,039 s each on 32 vCPUs (AMD EPYC, Intel Xeon).", "LDA single point with optical matrix elements, in VASP, 6 runs (208 atoms): 200 to 846 s each on 32 vCPUs (AMD EPYC, Intel Xeon)."]}